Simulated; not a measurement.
{"formula": "Nb2RhPt", "space_group": "I4/mmm", "property": "surface energy and work function", "of": {"face": "(1 0 1)", "terminations": ["Rh, with Nb at 0.89 Å beneath it as cut", "Nb, with Pt at 0.89 Å beneath it as cut"]}, "method": {"name": "r²SCAN on a slab", "program": "dft", "known_error": "In our r²SCAN tests, work functions were 0.2 eV too low on average and up to 0.7 (37 faces of 16 crystals), and five elements' mean surface energies within 21% of measurement; compounds' are untested."}, "notes": ["The surface stress is rough: in our test on one face of a metal, it went from 0.8 to 1.9 N/m with the mesh and the thickness.", "The cut breaks 22.5 Nb–Rh (2.82 Å), 11.2 Nb–Nb (2.82 Å), 11.2 Nb–Pt (2.82 Å) and 11.2 Rh–Pt (2.82 Å) bonds per nm², for the two new faces together.", "The slab's two sides differ, so its energy and stress are their means, and any pair of numbers is in the order of the terminations.", "The slab is bare and stoichiometric. A learned potential (PET-OMat) chose its cut and starting positions, from which r²SCAN relaxed it, with its middle held. A reconstruction may have been missed, and no other thickness was tried.", "The values leave out spin–orbit coupling."], "structure": {"cell": {"a": 3.987, "c": 7.99}, "sites": [["Nb", "4d", 0, 0.5, 0.25], ["Rh", "2a", 0, 0, 0], ["Pt", "2b", 0, 0, 0.5]], "relaxed_in": "r²SCAN", "starting_structure": "a calculated one from the Alexandria database", "slab": {"atoms": 16, "thickness_A": 14.3, "surface_cell": {"a": 3.99, "b": 4.89, "gamma": 114.1}}}, "values": {"mean_surface_energy_J_per_m2": 2.71, "work_function_eV": [4.38, 3.58], "mean_tensile_surface_stress_averaged_over_directions_N_per_m": 1.9, "outer_atoms_move_out_from_slab_middle_A": [{"Rh": -0.21}, {"Nb": -0.24}]}, "ground_state": {"method": "r²SCAN", "program": "dft", "energy_above_hull_meV_per_atom": 0, "magnetic_order": "none"}, "notes_on_the_results": {"notes": ["Another cut of this face gives 2.72 J/m²."]}, "run_times": {"this_property": ["The learned potential PET-OMat, first guess at the structure, which DFT may not use (4 atoms): 12 s on 4 vCPUs (Intel Xeon).", "The learned potential PET-OMat, screening and relaxations of candidate slabs, 3 runs (at most 112 atoms): from 27 s (1 face) to 85 s (13 faces) on 16 vCPUs (Intel Xeon), summing to 2.4 min.", "r²SCAN relaxation in a fixed cell, 5 runs (cell with vacuum): from 13 s (16 atoms, 100 k-points, 4 steps) to 58 s (32 atoms, 40 k-points, 5 steps) on 16 vCPUs (AMD EPYC), summing to 2.6 min.", "r²SCAN single point, 6 runs: from 17 s (8 atoms, 1,700 k-points) to 54 s (32 atoms, 96 k-points, cell with vacuum) on 16 vCPUs, summing to 3.5 min.", "r²SCAN single point, 4 runs: from 41 s (4 atoms, 3,724 k-points) to 2.5 min (4 atoms, 3,480 k-points) on 4 vCPUs (Intel Xeon), summing to 5.8 min.", "Together these used 2.7 vCPU-hours.", "These runs were for 5 cuts of its faces together."]}}